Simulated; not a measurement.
{"step": "Ir(acac)3* + H* → Ir(acac)2* + Hacac*", "abbreviations": {"Hacac": "acetylacetone (enol), C5H8O2", "acac": "acetylacetonate, C5H7O2"}, "face": "Ir(211)", "about": "Part of a network of reactions for the thermal atomic layer deposition of Ir on itself. The slab was cut from the crystal at rev-vdW-DF2's lattice (a = 3.859 Å), and is 8.5 Å thick, with its lowest 50% of atoms held. It has (111) terraces three atoms wide, between (100) steps. In rev-vdW-DF2's tests of this slab with Cl, CO and an adatom, a finer k-mesh than the energies' moved an energy of adsorption by up to 0.008 eV (0.4%), a wider cell (where the site was the same) by 0.009 eV (0.5%), and more held layers by 0.02 eV (1.2%), where the percentages are of those energies' mean size.", "method": "Plane-wave PAW DFT in our DFT code. rev-vdW-DF2 made the structures and vibrations, from starts that learned potentials proposed, and r²SCAN+rVV10, optB88-vdW and RPBE are single points on those structures. optB88-vdW is close kin to rev-vdW-DF2, so their agreement shows little, and RPBE has no dispersion, so it binds large fragments too weakly. A star marks what is adsorbed. Each fragment is alone in its cell on a clean face, where a film that grows is crowded and rough. Energies are electronic, with no zero-point energy unless they say so. The slab is Ir120, with its lowest 60 atoms held, in a cell of 1.82 nm² by 30 Å, with a dipole correction. Its k-mesh is 2×2 shifted for structures and 2×2 shifted for energies, which are extrapolated from a Gaussian smearing of 0.2 eV. Each energy had a search for lower electronic states. rev-vdW-DF2's also tested for a magnet, and the other methods have spin only where it found one. Wavenumbers are with the slab held still, so by the reduced mass the stretch of a bond to one of its atoms is too low, by up to about half where that atom is much the lighter. Reactants and products are each at their lowest found, and apart, from runs that aren't among those timed here. For a metal complex that any cycle doses, a whole silane, H2, O2, O3 and N2O, that is only among the forms in which it lands from the gas. Atoms count as bonded within 1.22 times the sum of their covalent radii plus 0.1 Å, and hollows of different stacking aren't told apart.", "search": "The learned potential PET-MAD began 64 scans, and refined the lowest. Another learned potential climbed from 32 copies of the lowest tops. DFT tried 1 of the lowest paths, and a lower one may exist. Moves between sites and conformers are taken to be faster than the step. One calculator jumped between all these structures, which is the likely cause of any warning on its trajectory's energy.", "known_errors": ["Against 15 barriers of small molecules on Ru, Rh, Ir and NiAl, derived from measurements (three are those of functionals that match molecular beams, one of them RPBE), the mean absolute error was 0.41 eV (46% of the mean size) in rev-vdW-DF2, 0.50 (55%) in r²SCAN+rVV10, 0.35 (39%) in optB88-vdW and 0.16 (18%) in RPBE. On average rev-vdW-DF2 put the 7 from the gas 0.56 eV (77%) too low, the 5 splittings on the surface 0.29 eV (31%) too low and the 3 recombinations 0.28 eV (22%) too high. In rev-vdW-DF2, 29 differences between them of over 0.2 eV (0.87 on average) were 58% off, and 86% had the right sign. So rev-vdW-DF2 missed our pass mark (0.2 eV and 25%, with differences under 50% off and 85% right in sign). RPBE met it. Trends between faces are barely tested. No measured case had a halogen, a precursor or a large ligand, or was on Mo or a silicide.", "In all 26 whole reactions that were checked against tabulated enthalpies (of metal halides, carbonyls and RuO₄), all four methods put the way from the gaseous precursor to the film too far uphill, by a mean 1.6 to 1.9 eV a molecule (47% to 57% of the mean size). Their spread doesn't show this error, and how it's shared among the steps is unknown.", "A random 162 steps were searched again on PET-MAD alone, about three times as hard and from another seed. In rev-vdW-DF2 its top was over 0.1 eV lower (about 14% of a typical barrier) in 24, and that much higher in 11. Only 10 of the lower ones were converged saddles that lead to the products, and those were at most 0.5 eV lower.", "As a test of the program alone, VASP made r²SCAN+rVV10 single points on the same structures for 1099 steps of smaller fragments without spin. Its barriers differed from our DFT code's by a mean 0.004 eV (0.6% of their mean size), and by at most 0.03."], "outcome": "On the lowest proposed path DFT couldn't converge this step's saddle, so the barrier is only an estimate, which may be too high or too low. The top is no stationary point: DFT relaxed it with its reacting coordinates held where PET-MAD's path was highest, and with springs on any other bond within the adsorbate that was about to part. Its distances from the slab were held too, as a first relaxation slid away from that point or was otherwise unsound. ", "reaction_energy_eV": {"rev-vdW-DF2": -2.79, "r²SCAN+rVV10": -3.06, "optB88-vdW": -2.45, "RPBE": -1.86, "range": "1.20 eV, 47% of their mean size (0.61 eV without RPBE)", "signs": "agree"}, "in_rev-vdW-DF2": {"apart": {"Ir(acac)3*": "C to 1 Ir (×3); O to 1 Ir", "H*": "H to 2 Ir", "Ir(acac)2*": "Ir to 5 Ir; C to 1 Ir (×4); O to 1 Ir (×2)", "Hacac*": "C to 1 Ir (×3); O to 1 Ir"}, "at_the_top": {"bonds_to_the_slab_Å": {"Ir1–Ir(s)": [2.58], "C8–Ir(s)": [2.22], "C20–Ir(s)": [2.34], "C22–Ir(s)": [2.16], "H44–Ir(s)": [1.76, 1.89]}, "own_bonds_Å": {"C2–C6": 1.5, "Ir1–O7": 2.02, "C6–O7": 1.28, "C6–C8": 1.46, "C8–C10": 1.45, "C10–C11": 1.5, "Ir1–O15": 1.98, "C10–O15": 1.29, "C16–C20": 1.51, "C20–O21": 1.28, "C20–C22": 1.47, "C22–C24": 1.46, "C24–C25": 1.51, "Ir1–O29": 2.08, "C24–O29": 1.27, "C30–C34": 1.5, "Ir1–O35": 2.02, "C34–O35": 1.28, "C34–C36": 1.4, "C36–C38": 1.4, "C38–C39": 1.51, "Ir1–O43": 2.15, "C38–O43": 1.28}, "bader_charge_e": -0.1, "bader_charges_e": {"Ir1": 1.29, "C2": 0.0, "C6": 0.77, "O7": -1.04, "C8": -0.14, "C10": 0.72, "C11": 0.02, "O15": -1.04, "C16": 0.01, "C20": 0.75, "O21": -1.02, "C22": -0.15, "C24": 0.8, "C25": 0.01, "O29": -1.07, "C30": 0.02, "C34": 0.73, "O35": -1.05, "C36": -0.06, "C38": 0.77, "C39": 0.02, "O43": -1.07}, "work_function_eV": {"clean": 5.53, "with_it": 4.09}, "d_band_centre_of_the_bonded_atoms_when_clean_eV": -2.05, "largest_move_of_a_slab_atom_Å": 0.29, "wavenumbers_cm-1": "75i 35i 24i 30 33 43 65 75 78 86 95 96 105 134 139 144 147 150 160 163 173 192 199 208 214 224 242 247 256 259 272 280 284 294 306 338 360 370 416 419 428 433 443 457 466 501 536 551 561 566 589 628 641 655 677 682 767 806 840 869 887 904 927 937 938 963 971 983 992 995 995 1004 1008 1009 1009 1014 1018 1137 1159 1173 1185 1211 1262 1294 1333 1335 1339 1345 1346 1347 1348 1356 1387 1391 1396 1401 1403 1409 1410 1412 1421 1422 1423 1424 1436 1436 1452 1459 1472 1518 1550 2812 2909 2927 2927 2932 2948 2955 2982 2997 2999 3003 3008 3015 3016 3017 3022 3027 3036 3049 3052 3109"}}, "notes": ["Ir(acac)3* is taken as it lands from the gas, with no full bond from its Ir to the slab. A form with one may be much lower, and may be the one in which it lands on another face.", "Whatever has over nine atoms other than H is in a wider cell than the rest. Each energy is taken against its own cell's clean slab."], "run_times": ["a search for a fragment's poses with the learned potential PET-MAD (163 atoms): 3,095 s on 16 vCPUs (AMD EPYC).", "a search for a step's saddles with the learned potential PET-MAD (164 atoms): 6,847 s on 16 vCPUs (Intel Xeon).", "rev-vdW-DF2 search for a saddle and its ends in our DFT code, with the learned potential PET-MAD choosing the steps (164 atoms): 39,154 s on 16 vCPUs (Intel Xeon).", "rev-vdW-DF2 relaxation of a slab in our DFT code (120 atoms): 117 s on 16 vCPUs (AMD EPYC).", "rev-vdW-DF2 single point on a slab in our DFT code, with a search for lower electronic states, 3 runs (120 to 164 atoms): 68 to 1,133 s each on 16 vCPUs (AMD EPYC, Intel Xeon).", "r²SCAN+rVV10 single point on a slab in our DFT code, with a search for lower electronic states, 2 runs (120 to 164 atoms): 256 to 1,394 s each on 16 vCPUs (AMD EPYC, Intel Xeon).", "optB88-vdW single point on a slab in our DFT code, with a search for lower electronic states, 2 runs (120 to 164 atoms): 85 to 162 s each on 16 vCPUs (AMD EPYC).", "RPBE single point on a slab in our DFT code, with a search for lower electronic states, 2 runs (120 to 164 atoms): 68 to 91 s each on 16 vCPUs (AMD EPYC).", "searches for saddles and their ends with a learned potential, and not DFT (164 atoms): 34 s on one shared H100.", "rev-vdW-DF2 relaxation of a held top in our DFT code, with the learned potential PET-MAD choosing the steps (164 atoms): 527 s on 16 vCPUs (AMD EPYC).", "rev-vdW-DF2 force constants of an adsorbate by finite differences in our DFT code, 8 runs (164 atoms): 2,197 to 4,143 s each on 16 vCPUs (AMD EPYC, Intel Xeon)."]}